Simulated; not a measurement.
{"step": "CHCC* → CCC* + H*", "face": "η₂-CuAl(001)", "about": "Part of a network of reactions for the thermal atomic layer deposition of CuAl on itself. The slab was cut from the crystal at rev-vdW-DF2's lattice (a = 12.064, b = 4.085, c = 6.914 Å), and is 11.3 Å thick, with its lowest 70% of atoms held and Al and Cu outermost. That cell is monoclinic, with β = 124.9°. In rev-vdW-DF2 it had the lowest surface energy of 43 endings of 6 low-index faces that aren't polar, each in its smallest cell, at chemical potentials midway between those of the film's equilibria with its two neighbouring solids. In rev-vdW-DF2's tests of this slab with Cl, CO and an adatom, a finer k-mesh than the energies' moved an energy of adsorption by up to 0.02 eV (1.6%), a wider cell (where the site was the same) by 0.01 eV (1.1%), and more held layers by 0.05 eV (3.6%), where the percentages are of those energies' mean size. The film is taken to be this form of the crystal, though it may grow in another, or be amorphous.", "method": "Plane-wave PAW DFT in our DFT code. rev-vdW-DF2 made the structures and vibrations, from starts that learned potentials proposed, and r²SCAN+rVV10, optB88-vdW and RPBE are single points on those structures. optB88-vdW is close kin to rev-vdW-DF2, so their agreement shows little, and RPBE has no dispersion, so it binds large fragments too weakly. A star marks what is adsorbed. Each fragment is alone in its cell on a clean face, where a film that grows is crowded and rough. Energies are electronic, with no zero-point energy unless they say so. The slab is Al60Cu55, with its lowest 80 atoms held, in a cell of 1.23 nm² by 27.5 Å, with a dipole correction. Its k-mesh is 2×2 shifted for structures and 3×3 shifted for energies, which are extrapolated from a Gaussian smearing of 0.2 eV. Each energy had a search for lower electronic states. rev-vdW-DF2's also tested for a magnet, and the other methods have spin only where it found one. Wavenumbers are with the slab held still, so by the reduced mass the stretch of a bond to one of its atoms is too low, by up to about half where that atom is much the lighter. Reactants and products are each at their lowest found, and apart, from runs that aren't among those timed here. Atoms count as bonded within 1.22 times the sum of their covalent radii plus 0.1 Å, and hollows of different stacking aren't told apart.", "search": "The learned potential PET-MAD began 18 scans and 40 guesses with the bonds half made, and refined the lowest, which it also tried at 24 other places. Another learned potential climbed from 32 copies of the lowest tops. DFT tried 4 of the lowest paths, and a lower one may exist. Moves between sites and conformers are taken to be faster than the step. One calculator jumped between all these structures, which is the likely cause of any warning on its trajectory's energy.", "known_errors": ["Against 15 barriers of small molecules on Ru, Rh, Ir and NiAl, derived from measurements (three are those of functionals that match molecular beams, one of them RPBE), the mean absolute error was 0.41 eV (46% of the mean size) in rev-vdW-DF2, 0.50 (55%) in r²SCAN+rVV10, 0.35 (39%) in optB88-vdW and 0.16 (18%) in RPBE. On average rev-vdW-DF2 put the 7 from the gas 0.56 eV (77%) too low, the 5 splittings on the surface 0.29 eV (31%) too low and the 3 recombinations 0.28 eV (22%) too high. In rev-vdW-DF2, 29 differences between them of over 0.2 eV (0.87 on average) were 58% off, and 86% had the right sign. So rev-vdW-DF2 missed our pass mark (0.2 eV and 25%, with differences under 50% off and 85% right in sign). RPBE met it. Trends between faces are barely tested. No measured case had a halogen, a precursor or a large ligand, or was on Mo or a silicide.", "A random 162 steps were searched again on PET-MAD alone, about three times as hard and from another seed. In rev-vdW-DF2 its top was over 0.1 eV lower (about 14% of a typical barrier) in 24, and that much higher in 11. Only 10 of the lower ones were converged saddles that lead to the products, and those were at most 0.5 eV lower.", "As a test of the program alone, VASP made r²SCAN+rVV10 single points on the same structures for 1099 steps of smaller fragments without spin. Its barriers differed from our DFT code's by a mean 0.004 eV (0.6% of their mean size), and by at most 0.03."], "outcome": "The top is a saddle that was converged on DFT's forces, with a negative curvature along its mode. DFT relaxations from its two sides gave the structures before and after it. Those could stop at 0.05 eV/Å, so either may be a shelf and no true minimum.", "top_above_the_reactants_eV": {"rev-vdW-DF2": 2.21, "r²SCAN+rVV10": 2.34, "optB88-vdW": 2.23, "RPBE": 2.35, "range": "0.14 eV, 6% of their mean size (0.13 eV without RPBE)"}, "reaction_energy_eV": {"rev-vdW-DF2": 1.41, "r²SCAN+rVV10": 1.53, "optB88-vdW": 1.38, "RPBE": 1.54, "range": "0.16 eV, 11% of their mean size (0.15 eV without RPBE)", "signs": "agree"}, "rates": {"about": "By transition-state theory, at kT/h over the highest in free energy of the top and the two sides, with no tunnelling, diffusion or count of equivalent paths. Where two fragments meet, a constant is per site, and is to be multiplied by both coverages. The adsorbate's atoms vibrate harmonically on a rigid slab, with imaginary modes and those under 50 cm⁻¹ raised to that, which understates the entropy of what is loosely bound.", "°C": [200, 300, 400], "forward": {"rev-vdW-DF2_zero_point_change_to_the_top_eV": -0.2, "rev-vdW-DF2_prefactor_over_the_top_at_300_°C_per_s": "1.1e+13", "log10_rate_constant_per_s": {"rev-vdW-DF2": [-8.5, -4.7, -2.0], "r²SCAN+rVV10": [-9.9, -5.8, -2.9], "optB88-vdW": [-8.7, -4.8, -2.1], "RPBE": [-9.9, -5.8, -3.0], "range": [1.4, 1.1, 1.0], "range_without_RPBE": [1.4, 1.1, 0.9]}}, "backward": {"rev-vdW-DF2_zero_point_change_to_the_top_eV": -0.05, "rev-vdW-DF2_prefactor_over_the_top_at_300_°C_per_s": "7.6e+12", "log10_rate_constant_per_s": {"rev-vdW-DF2": [4.9, 6.3, 7.3], "r²SCAN+rVV10": [4.7, 6.1, 7.2], "optB88-vdW": [4.3, 5.8, 6.9], "RPBE": [4.8, 6.2, 7.3], "range": [0.6, 0.5, 0.4], "range_without_RPBE": [0.6, 0.5, 0.4]}}}, "in_rev-vdW-DF2": {"apart": {"CHCC*": "C to 2 Al; C to 1 Al and 1 Cu", "CCC*": "C to 2 Al and 1 Cu; C to 1 Al and 1 Cu; C to 2 Al", "H*": "H to 1 Al"}, "along_the_path": {"before": {"eV_against_the_top_on_the_structures_mesh": -1.48, "parting_C3–H4_Å": 1.09, "bonded": "C to 2 Al and 1 Cu; C to 1 Cu; C to 1 Al"}, "top": {"eV_against_the_top_on_the_structures_mesh": 0.0, "parting_C3–H4_Å": 1.67, "bonded": "C to 2 Al and 1 Cu; C to 1 Cu; C to 1 Al; H to 1 Al"}, "after": {"eV_against_the_top_on_the_structures_mesh": -0.53, "parting_C3–H4_Å": 3.21, "bonded": "C to 2 Al and 1 Cu; C to 1 Cu; C to 1 Al and 1 Cu; H to 1 Al"}}, "at_the_top": {"bonds_to_the_slab_Å": {"C1–Al(s)": [1.97, 2.07], "C1–Cu(s)": [2.18], "C2–Cu(s)": [2.1], "C3–Al(s)": [1.97], "H4–Al(s)": [1.75]}, "own_bonds_Å": {"C1–C2": 1.36, "C2–C3": 1.31}, "bader_charge_e": -2.72, "bader_charges_e": {"C1": -1.25, "C2": -0.4, "C3": -0.62, "H4": -0.45}, "work_function_eV": {"clean": 4.09, "with_it": 4.5}, "d_band_centre_of_the_bonded_atoms_when_clean_eV": -3.45, "largest_move_of_a_slab_atom_Å": 0.42, "wavenumbers_cm-1": "950i 185 230 332 384 419 467 512 699 1029 1166 1641", "structure_Å": "C1 0.00 0.00 1.30; C2 0.60 -1.16 1.67; C3 1.10 -2.37 1.56; H4 -0.10 -3.53 1.54; Al(s) -1.23 -0.85 -0.13; Cu(s) 1.39 -0.70 -0.22; Al(s) 0.29 1.65 0.25; Al(s) 2.32 -3.07 0.18; Al(s) -0.93 -4.47 0.31"}}, "run_times": ["a search for a fragment's poses with the learned potential PET-MAD (119 atoms): 798 s on 16 vCPUs (Intel Xeon).", "a search for a step's saddles with the learned potential PET-MAD (119 atoms): 1,595 s on 16 vCPUs (Intel Xeon).", "rev-vdW-DF2 search for a saddle and its ends in our DFT code, with the learned potential PET-MAD choosing the steps, 2 runs (119 atoms): 1,027 to 1,664 s each on 16 vCPUs (Intel Xeon).", "rev-vdW-DF2 relaxation of a slab in our DFT code (115 atoms): 109 s on 16 vCPUs (Intel Xeon).", "rev-vdW-DF2 single point on a slab in our DFT code, with a search for lower electronic states, 3 runs (115 to 119 atoms): 61 to 696 s each on 16 vCPUs (AMD EPYC, Intel Xeon).", "r²SCAN+rVV10 single point on a slab in our DFT code, with a search for lower electronic states, 2 runs (115 to 119 atoms): 171 to 639 s each on 16 vCPUs (AMD EPYC, Intel Xeon).", "optB88-vdW single point on a slab in our DFT code, with a search for lower electronic states, 2 runs (115 to 119 atoms): 115 to 266 s each on 16 vCPUs (Intel Xeon).", "RPBE single point on a slab in our DFT code, with a search for lower electronic states, 2 runs (115 to 119 atoms): 43 to 121 s each on 16 vCPUs (AMD EPYC, Intel Xeon).", "searches for saddles and their ends with a learned potential, and not DFT (119 atoms): 16 s on one shared H100.", "rev-vdW-DF2 force constants of an adsorbate by finite differences in our DFT code (119 atoms): 1,621 s on 16 vCPUs (Intel Xeon)."]}